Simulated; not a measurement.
{"formula": "PaI5Br", "space_group": "Imm2", "property": "band gap", "method": {"name": "HSE06, without phonons or spin–orbit coupling", "program": "dft", "known_error": "In our tests HSE06 left no gap in two magnets that are measured to have one of about 1 eV or more."}, "notes": ["The calculation keeps the crystal's symmetry, so it could miss a gap that needs orbitals or charges to order, or atoms to pair.", "The remaining notes are on the crystal's structure and ground state.", "Few compounds of Pa have been made, so a missing competing phase is likelier than usual.", "Without a U, r²SCAN+rVV10 can turn an insulating oxide or halide with moments into a metal.", "r²SCAN+rVV10 can give a metal moments that are too large, or that the real one lacks, and can choose the wrong order."], "caution": "The crystal's structure or ground state is in some doubt; see the notes after the results.", "structure": {"cell": {"a": 5.934, "b": 11.735, "c": 9.556}, "sites": [["Pa", "2a", 0, 0, 0], ["I", "2a", 0, 0, 0.3042], ["I", "4c", 0.2505, 0, 0.7142], ["I", "4d", 0, 0.2452, 0.9792], ["Br", "2b", 0, 0.5, 0.5619]], "relaxed_in": "r²SCAN+rVV10", "starting_structure": "a calculated one from the Alexandria database"}, "values": {"band_gap_eV": 0.0, "sizes_of_the_largest_moments_within_atomic_spheres_μB": {"Pa": 0.18}}, "ground_state": {"method": "r²SCAN+rVV10", "program": "dft", "energy_above_hull_meV_per_atom": 104, "band_gap_eV": 0.0, "band_gap_with_spin_orbit_eV": 0.0, "magnetic_order": "ferromagnetic", "kind_of_order_is_decided_in_this_method": false}, "notes_on_the_results": {"notes": ["Neither spin has a gap at the Fermi level in HSE06.", "The remaining notes are on the crystal's structure and ground state.", "The magnetic order is undecided, since no order with opposed spins was tried.", "The moments vanish in a run with spin–orbit coupling, so the magnetic order that is given may exist only without it."]}, "run_times": {"this_property": ["HSE06 single point with band energies (7 atoms, 45 k-points, bands at 6 k-points, spin-polarised): 5.0 min on 16 vCPUs (Intel Xeon).", "HSE06 single point with band energies (7 atoms, 45 k-points, bands at 6 k-points, spin-polarised): 3.9 min on 32 vCPUs (AMD EPYC).", "PBEsol+U single point, 3 runs (7 atoms, 16 k-points, spin-polarised): 8 to 43 s each on 4 vCPUs (AMD EPYC), summing to 59 s.", "PBEsol+U search for the lowest filling of the orbitals (7 atoms, 16 k-points, spin-polarised, light settings): 94 s on 4 vCPUs (AMD EPYC).", "Together these used 3.6 vCPU-hours."]}}